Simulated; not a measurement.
{"formula": "BiCuS2", "space_group": "Pnma", "property": "quasiparticle band gap", "method": {"name": "G₀W₀ from r²SCAN with the DFT code's correction for the incomplete basis, without phonons or spin–orbit coupling, but for the values that name the coupling", "program": "The DFT code, with the basis correction from", "known_error": "In our tests on 40 compounds of Cu, G₀W₀ from r²SCAN with the basis correction and the self-energy's diagonal alone missed 26 measured band gaps by 0.3 eV on average (by 14% in the median) and by 0.8 at worst, and was too wide in 6 and too narrow in 20. It lay from 0.19 eV below to 0.78 eV above the 14 measured optical gaps, which excitons can lower, and differed from them by 7% in the median. Spin–orbit coupling was included in those tests."}, "notes": ["For the gap with spin–orbit coupling, each band edge is moved as the coupling moves it in r²SCAN.", "Coordinates of k are in the reciprocal axes of the conventional cell."], "caution": "Some of these results are doubtful; see the notes after them.", "structure": {"cell": {"a": 6.18, "b": 3.891, "c": 14.362}, "sites": [["Bi", "4c", 0.2323, 0.25, 0.0623], ["Cu", "4c", 0.2443, 0.25, 0.8285], ["S", "4c", 0.1389, 0.25, 0.4011], ["S", "4c", 0.377, 0.25, 0.6804]], "relaxed_in": "r²SCAN+rVV10", "starting_structure": "a measured one from the Crystallography Open Database"}, "values": {"band_gap_eV": 1.18, "gap_type": "indirect", "valence_top_at": "zone-boundary point k = (0, 0, 0.5)", "conduction_bottom_at": "near k = (0.3, 0, 0)", "least_direct_gap_eV": 1.33, "least_direct_gap_at": "near k = (0.27, 0, 0)", "numerical_error_eV": 0.25, "quasiparticle_weight_at_valence_top": 0.7, "quasiparticle_weight_at_conduction_bottom": 0.76, "gap_between_the_same_states_in_r²SCAN_eV": 0.75, "gap_between_the_same_states_with_bare_exchange_eV": 7.6, "band_gap_with_spin_orbit_eV": 0.99, "least_direct_gap_with_spin_orbit_eV": 1.12}, "measured": ["Measured: band gap 1.65 eV.", "Measured: band gap 1.65 eV (approximate value)."], "ground_state": {"method": "r²SCAN+rVV10", "program": "dft", "energy_above_hull_meV_per_atom": 0, "band_gap_eV": 0.72, "band_gap_with_spin_orbit_eV": 0.55, "magnetic_order": "none"}, "notes_on_the_results": {"notes": ["G₀W₀ starts from r²SCAN without rVV10, whose gap on this structure is 0.74 eV.", "In r²SCAN+rVV10 the conduction-band bottom is at a point near k = (0.5, 0.43, 0.5), where G₀W₀'s band is too near its own bottom to tell which is lower.", "On 36 k-points, with the screening and the empty bands cut off at 100 eV, G₀W₀'s gap is an unconverged 0.89 eV between the final edge states. Extrapolating the mesh, from 18 and 36 points, changes that by +0.01 eV. The DFT code's own correction for the incomplete basis, taken from two further runs on that finer mesh, one without it and one with it and with the program's own choice of bands and screening cutoff, changes it by +0.28 eV. An edge lies between the mesh's points, where the correction is interpolated. The numerical error is about ±0.25 eV, mostly from the basis. The basis's share of that error isn't measured for this crystal, but is taken as 40% of the correction, and at least 0.25 eV.", "The compact d levels of Cu converge very slowly with the basis in GW, so where they form a band edge, the gap rests on the DFT code's correction for that basis, and may be off by a few tenths of an eV.", "With the coupling, r²SCAN's least direct gap is 0.69 eV. Its bands are taken not to be inverted, since the states on the gap's two sides don't exchange their weights on the elements.", "As is usual, this G₀W₀ takes only the self-energy's diagonal, and linearises the quasiparticle equation. The weights Z are from the runs without the basis correction.", "The DFT code gives the quasiparticle levels and their correction for the basis, and our own scripts extrapolate them in k-points and interpolate them onto a denser mesh of k-points."]}, "run_times": {"this_property": ["G₀W₀@r²SCAN quasiparticle energies with their ground state (16 atoms, 8 k-points, 876 bands, 100 eV screening cutoff): 53 s on 4 vCPUs (AMD EPYC).", "G₀W₀@r²SCAN quasiparticle energies with their ground state, 2 runs (16 atoms, 876 bands, 100 eV screening cutoff): 29 s (18 k-points) and 84 s (36 k-points) on 16 vCPUs (AMD EPYC).", "r²SCAN+rVV10 single point with band energies, 2 runs (16 atoms, 80 k-points): 11 s (bands at 2 k-points) and 21 s (bands at 8 k-points) on 4 vCPUs (AMD EPYC).", "r²SCAN+rVV10 single point with band energies (16 atoms, 80 k-points, bands at 9 k-points): 7 s on 16 vCPUs (AMD EPYC).", "G₀W₀@r²SCAN quasiparticle energies without the basis correction, with their ground state (16 atoms, 36 k-points, 876 bands, 100 eV screening cutoff): 3.7 min on 4 vCPUs (Intel Xeon).", "G₀W₀@r²SCAN quasiparticle energies with the basis correction, with their ground state (16 atoms, 36 k-points, 537 bands, 100 eV screening cutoff): 2.9 min on 4 vCPUs (Intel Xeon).", "r²SCAN single point, 2 runs (16 atoms): 7 s (24 k-points) and 14 s (112 k-points) on 4 vCPUs (AMD EPYC).", "r²SCAN single point with band energies, 2 runs (16 atoms, 80 k-points): 9 s (bands at 52 k-points) and 12 s (bands at 103 k-points) on 16 vCPUs (AMD EPYC).", "r²SCAN single point with band energies (16 atoms, 80 k-points, bands at 22 k-points): 16 s on 4 vCPUs (AMD EPYC).", "r²SCAN+SOC single point with band energies, 2 runs (16 atoms, 48 k-points): 19 s (bands at 9 k-points) and 20 s (with a search for the band edges over many further k-points) on 16 vCPUs (AMD EPYC).", "r²SCAN single point with band energies, 2 runs (16 atoms): 20 s (80 k-points, bands at 2 k-points) and 20 s (48 k-points, bands at 9 k-points) on 4 vCPUs (AMD EPYC).", "Together these used 85 vCPU-minutes."]}}